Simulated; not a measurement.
{"formula": "Rb3NaW2O8", "space_group": "P-3m1", "property": "effective masses", "method": {"name": "r²SCAN without spin–orbit coupling or phonons, as the bare bands' conductivity masses, averaged over each edge's carriers at 300 K", "program": "The DFT code and BoltzTraP2 26.3.1", "known_error": "We have no test on bands as narrow as its holes', whose masses depend strongly on the functional, and whose real carriers often hop as small polarons, while in our tests the electrons' masses of 12 semiconductors were 8% off HSE06's."}, "notes": ["A carrier's mass is the harmonic mean over directions.", "The distance to the next band is the least at one k-point, among the states within 0.1 eV of the edge.", "The remaining notes are on the crystal's structure and ground state.", "In a wide-gap oxide of Ti, V, Nb, Ta, Mo or W, the gap in r²SCAN is typically 0 to 15% below the measured edge of absorption, by our tests."], "values": {"electron_mass_mₑ": 0.64, "electron_masses_by_direction_mₑ": {"in the ab plane": 0.59, "along c": 0.77}, "electron_density_of_states_mass_mₑ": 0.61, "effective_density_of_conduction_states_at_300_K_per_cm3": 1.2e+19, "conduction_bottom_at": "Γ", "distance_to_the_next_conduction_band_eV": 0.14, "hole_mass_mₑ": 7.1, "hole_masses_by_direction_mₑ": {"in the ab plane": 6.4, "along c": 9.4}, "hole_density_of_states_mass_mₑ": 16, "effective_density_of_valence_states_at_300_K_per_cm3": 1.6e+21, "valence_top_at": "M", "distance_to_the_next_valence_band_eV": 0.0}, "structure": {"cell": {"a": 6.148, "c": 7.902}, "sites": [["Rb", "1a", 0, 0, 0], ["Rb", "2d", "1/3", "2/3", 0.3422], ["Na", "1b", 0, 0, 0.5], ["W", "2d", "1/3", "2/3", 0.7778], ["O", "2d", "1/3", "2/3", 0.0018], ["O", "6i", 0.1771, 0.8229, 0.6958]], "relaxed_in": "r²SCAN", "starting_structure": "a calculated one from the Materials Project"}, "ground_state": {"method": "r²SCAN", "program": "dft", "energy_above_hull_meV_per_atom": 1, "magnetic_order": "none"}, "run_times": {"this_property": ["r²SCAN single point with band energies (14 atoms, 36 k-points, bands at 38 k-points): 18 s on 4 vCPUs (AMD EPYC).", "r²SCAN single point with band energies, 4 runs (14 atoms, 36 k-points): from 7 s (bands at 95 k-points) to 16 s (bands at 320 k-points) on 16 vCPUs (AMD EPYC), summing to 50 s.", "BoltzTraP2, band interpolation and Boltzmann transport (14 atoms, 11 bands, 326 irreducible k-points): 7 s on 4 vCPUs (Intel Xeon).", "Together these used 15 vCPU-minutes."]}}